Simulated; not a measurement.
{"formula": "As2S5", "space_group": "Fdd2", "property": "Pockels effect", "method": {"name": "r²SCAN perturbation theory for χ⁽²⁾, the Raman tensors and the Born charges, and r²SCAN+rVV10 finite displacements for the vibrations at Γ, in a clamped cell at 0 K and at low optical frequency", "program": "The DFT code, with our own scripts for combining those by Veithen, Gonze and Ghosez's formula", "known_error": "In our tests on ten bulk crystals with gaps over 1.5 eV in r²SCAN, a main entry was typically 16% from the measured one and 0.6 to 1.3 times it, but three or four times off against films of AlN and GaN, and other entries were rougher."}, "notes": ["r is in Voigt's notation, with x, y and z along a, b and c. Symmetry gives the entries that aren't listed, and all change sign in the inverted crystal.", "Each largest value is over all polarisations of the light and directions of the field. The field's sense, which isn't given, is the one that makes r positive, and its parts' signs follow that.", "A field E changes the refractive index n by −n³rE/2.", "A direction in square brackets is a lattice vector's.", "The remaining notes are on the crystal's structure and ground state.", "The gap in r²SCAN+rVV10 is typically 20 to 30% too narrow, by our tests."], "values": {"largest_r_pm_per_V": 6.48, "largest_n3r_pm_per_V": 65.8, "largest_n3r_over_the_permittivity_along_the_field_pm_per_V": 12.2, "of_the_largest_r": {"light_polarised": "at θ = 51° from z and φ = 0° from x", "field": "at θ = 54° from z and φ = 0° from x", "electrons_part_pm_per_V": 2.11, "ions_part_pm_per_V": 4.37, "clamped_permittivity_along_the_field": 5.77, "vibrations_that_give_most": [{"frequency_cm-1": 116, "part_pm_per_V": 1.13, "kinetic_energy": "78% on S and 22% on As"}, {"frequency_cm-1": 93, "part_pm_per_V": 1.02, "kinetic_energy": "58% on As and 42% on S"}, {"frequency_cm-1": 231, "part_pm_per_V": 0.73, "kinetic_energy": "69% on S and 31% on As"}]}, "of_the_largest_n3r": {"light_polarised": "along [101]", "field": "at θ = 47° from z and φ = 0° from x", "refractive_index": 2.187, "r_pm_per_V": 6.29, "electrons_part_pm_per_V": 2.07, "ions_part_pm_per_V": 4.21, "vibrations_that_give_most": [{"frequency_cm-1": 116, "part_pm_per_V": 1.35, "kinetic_energy": "78% on S and 22% on As"}, {"frequency_cm-1": 93, "part_pm_per_V": 0.82, "kinetic_energy": "58% on As and 42% on S"}]}, "of_the_largest_n3r_over_the_permittivity": {"light_polarised": "at θ = 65° from z and φ = 0° from x", "field": "at θ = 29° from z and φ = 0° from x", "refractive_index": 2.204, "r_pm_per_V": 5.9, "electrons_part_pm_per_V": 1.89, "ions_part_pm_per_V": 4.01, "clamped_permittivity_along_the_field": 5.19, "vibrations_that_give_most": [{"frequency_cm-1": 116, "part_pm_per_V": 1.76, "kinetic_energy": "78% on S and 22% on As"}, {"frequency_cm-1": 285, "part_pm_per_V": 0.81, "kinetic_energy": "78% on S and 22% on As"}]}, "r_pm_per_V": {"r51": -5.33, "r13": -4.97, "r33": -2.12, "r42": 0.3, "r23": 0.12}, "electrons_parts_pm_per_V": {"r51": -2.01, "r13": -1.63, "r33": 0.2, "r42": -0.01, "r23": -0.01}, "ions_parts_pm_per_V": {"r51": -3.33, "r13": -3.35, "r33": -2.32, "r42": 0.31, "r23": 0.13}, "refractive_indices_for_light_polarised": {"along a": 2.25, "along b": 2.648, "along c": 2.026}}, "measured": ["Measured on As2S5 (amorphous): refractive index 2.2 (at 633 nm)."], "structure": {"cell": {"a": 10.82, "b": 22.8, "c": 6.249}, "sites": [["As", "16b", 0.0808, 0.0623, 0], ["S", "8a", 0, 0, 0.2463], ["S", "16b", 0.0248, 0.1501, 0.1467], ["S", "16b", 0.0815, 0.4423, 0.2496]], "relaxed_in": "r²SCAN+rVV10", "starting_structure": "a calculated one from the Open Quantum Materials Database"}, "ground_state": {"method": "r²SCAN+rVV10", "program": "dft", "energy_above_hull_meV_per_atom": 65, "magnetic_order": "none"}, "notes_on_the_results": {"notes": ["The electrons' response keeps r²SCAN's own gap, which is about 2.4 eV on its k-mesh, though a mesh can miss the band edges. The cell is clamped, as above its acoustic resonances, so the part that a piezoelectric strain adds is left out."]}, "run_times": {"this_property": ["r²SCAN DFPT Raman tensors and χ⁽²⁾ with their ground state (14 atoms, 4×4×4 k-mesh, further k-points of its own for the field's response): 2.1 min on 16 vCPUs (AMD EPYC).", "r²SCAN+rVV10 finite-difference Γ-point phonons with their ground state (14 atoms, 48 k-points): 2.1 min on 16 vCPUs (AMD EPYC).", "r²SCAN DFPT permittivity and Born charges with their ground state (14 atoms, 48 k-points, further k-points of its own for the field's response): 19 s on 16 vCPUs (AMD EPYC).", "Together these used 72 vCPU-minutes."]}}